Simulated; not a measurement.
{"formula": "Sc3Pt3Al2", "space_group": "P6_3/mcm", "property": "orbital make-up of the electronic states", "method": {"name": "r²SCAN, with Löwdin's projections of the states", "program": "our DFT code", "known_error": "In our tests on 61 crystals, our DFT code and VASP agreed within 0.05 eV on a centre and 1 point on a share nine times in ten, but another choice of orbitals often changes a share by 10 to 60% of itself, and typically moves a centre by 0.1 eV, or by 0.3 for an early metal's d and 0.7 for a metal's p."}, "notes": ["Our DFT code projects the states on free atoms' orbitals, made orthogonal by Löwdin's method, and our own script averages over energy, so counts and shares are approximate.", "A shell's centre is the mean energy of the middle 80% of its filled states, over all its element's atoms, and its marks are the means around their 10% and 90% points. Its count includes its share of the bonds, so a formally empty shell has one too.", "Energies are from the Fermi level, and states are counted down to −12 eV, or −17 for Sc 3d and Al 3p. A shell may have gaps between its marks, so its centre is a mean and needn't be a level. Weight in a distant band can pull a mark far out, and the centre too.", "Densities of states are of both spins, and are converged to about 5%, except beside narrow peaks and in dips. Those at the Fermi level are averaged over about 0.1 eV, so beside a steep edge they take in its tail.", "The rest of the states lies in shells that aren't named, such as most elements' outer s, or in no orbital, as between the atoms. Most metals' empty p shells aren't projected on, so their neighbours' counts and shares take in part of that weight.", "The d shell of Sc is wide enough to take in part of the neighbours' states, so its weight in the filled states and at the Fermi level can be too high.", "These states are calculated without spin–orbit coupling, which would split Pt 5d."], "values": {"filled_shells": {"Sc 3d": {"electrons_per_atom": 1.8, "centre_eV": -2.43, "lower_mark_eV": -5.2, "upper_mark_eV": -0.2}, "Pt 5d": {"electrons_per_atom": 9.0, "centre_eV": -3.94, "lower_mark_eV": -5.2, "upper_mark_eV": -2.5}, "Al 3p": {"electrons_per_atom": 2.4, "centre_eV": -3.9, "lower_mark_eV": -7.2, "upper_mark_eV": -0.5}}, "states_at_the_fermi_level_per_eV_per_atom": 0.62, "mean_states_per_eV_per_atom_in_ranges_from_the_fermi_level": {"−1.5 to 0 eV": 0.47, "−0.3 to 0 eV": 0.58, "0 to 0.3 eV": 0.68, "0 to 1.5 eV": 0.47}, "shares_at_the_fermi_level_percent": {"Sc 3d": 49, "Al 3p": 20, "Pt 5d": 11, "the rest": 19}, "states_at_the_fermi_level_per_eV_per_atom_of_its_element": {"Sc 3d": 0.81, "Pt 5d": 0.18, "Al 3p": 0.5}}, "structure": {"cell": {"a": 7.852, "c": 5.342}, "sites": [["Sc", "6g", 0.2674, 0, 0.25], ["Pt", "6g", 0.6074, 0, 0.25], ["Al", "4d", "1/3", "2/3", 0]], "relaxed_in": "r²SCAN", "starting_structure": "a calculated one from the Alexandria database"}, "ground_state": {"method": "r²SCAN", "program": "our DFT code", "energy_above_hull_meV_per_atom": 83, "magnetic_order": "none"}, "notes_on_the_results": {"notes": ["Within 1.5 eV of the Fermi level the density of states, per eV and atom and averaged over about 0.1 eV, is highest (1.17) at the upper end of that range. Within 1.5 eV of the Fermi level it is lowest (0.11) at +1.20 eV."]}, "run_times": {"this_property": ["Our DFT code, r²SCAN single point with density of states (16 atoms, 175 k-points, 1,200-point k-mesh for the density of states): 33 s on 16 vCPUs (Intel Xeon)."]}}